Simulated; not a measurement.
{"property": "capture of carriers at a defect's level", "host": "β-Si₃N₄", "formula": "Si3N4", "space_group": "P6_3/m", "defect": "an interstitial H next to an interstitial H", "symbol": "H_i–H_i", "level": "(+2/+1)", "series": ["Capture at the levels of H_i–H_i in β-Si₃N₄", "Capture at the (+2/+1) level of H_i in β-Si₃N₄, alone and with a neighbouring defect"], "method": "Every value is calculated by DFT, and not measured, in our plane-wave PAW DFT code. Each is under its method's name: the screened hybrid HSE06; DD-r²SCAN, which is r²SCAN with a share of 1/ε∞ = 0.248 of unscreened exact exchange; the middle-range hybrid HISS; or plain r²SCAN, whose gap is too narrow. The cell has 168 sites, on r²SCAN's lattice, with one mean-value k-point and smooth cutoffs centred on 480 eV (HSE06 and HISS) and 510 eV (DD-r²SCAN and r²SCAN). Each charge's start came from a search of many sites, shapes and spins in r²SCAN and HSE06, on an earlier build. HSE06 relaxed those starts. To find two states that a downhill path joins, one charge's structure is then given the other charge and relaxed. Each method relaxed both states at those spins, and followed each along the line through the minima, with closed shells kept unpolarised. Lower electronic states were searched for at both minima's structures, and not at the other points. The points take a looser SCF tolerance than the default, which moved a test's energy by under 0.2 meV. Where the carrier leaves its orbital on the defect, the difference of the two curves is extended as a straight line. Levels have Kumagai and Oba's correction (Phys. Rev. B 89, 195205), and count from that method's own band edges. The ions beyond the cell are added, as a second vibration that a point charge displaces, to the relaxation energies, Huang–Rhys factors, light, barriers and cross-sections. Cross-sections follow Alkauskas, Yan and Van de Walle (Phys. Rev. B 90, 075202), on each method's anharmonic curves. All take HSE06's electron–phonon coupling with the bands within 26 meV of the edge, uncorrected for the cell's charge, and a point charge's Sommerfeld factor at HSE06's harmonic mean mass. That analysis is by our own code. There is no spin–orbit coupling, dispersion term, vibrational entropy or narrowing of the gap by vibrations.", "lab_check": {"result": "This kind missed most of the marks that were set before it was compared with measurements. Only its levels passed. The figures are HSE06's, mostly for Si, Ge and GaN, and no gate oxide or silicon nitride was checked.", "levels": "Passed in HSE06 and DD-r²SCAN, and missed in the other two. 55 of 57 were found, and missed by 0.13 eV on average (10% of the gap), and by up to 0.67. DD-r²SCAN's missed by 0.13, HISS's by 0.18 and r²SCAN's by 0.28. Differences within a host missed by 0.14 eV, which is 90% of their mean size, though those over 0.2 eV had the right sign in 93% of pairs. The only three in oxides (Ga₂O₃ and ZnO) were all about 0.4 eV too shallow (34 to 71% of their depth). HSE06's gaps of GaN and AlN are 8% too narrow, and the other hybrids' 5 to 16% too wide. Oxides' gaps may be further off.", "relaxation_energies": "Missed. 20 were too large by 0.17 eV on average (53% of the measured mean), as an offset and not a factor, and the other hybrids' were larger still. In GaN about 0.07 eV of that comes from how the measured ones are defined. Changes within a host were good to 28%, and those over 0.1 eV had the right sign in 96% of pairs. Ten phonon energies were 37% too low, largely as they leave out the ions beyond the cell.", "light": "Missed. All 16 energies were too low, by 0.45 eV on average (17%; DD-r²SCAN's missed by 12% and HISS's by 11%) and by up to 1.3 in ZnO, though changes over 0.2 eV within a host all had the right sign. Ten widths in GaN were within 11% on average, but their order was unreliable.", "cross_sections": "Missed badly. 30 of 44 got a value. The 16 that release under three times their relaxation energy were off by a median factor of 10, and by up to 10⁵. The other 14 were off by a median factor of about 6,000, and by up to 10¹⁰ or more, nearly all too low, as were all 7 at attractive centres.", "barriers": "Missed. The cross-sections' own had a value for only 11, which missed by 0.02 eV on average, or as much as their size. Of the 16 classical barriers on the curves, 8 were under 0.1 eV, and the rest were 0.12 to 2.3 eV. So a high barrier or a small cross-section here doesn't show that the real capture is slow."}, "known_error": "A random sample, of 69 levels of 25 defects, was repeated in HSE06 in a cell about twice as large, at one k-point. In gaps over 2 eV the levels moved by 0.3% of the gap on average, the relaxation energies by 1.5% of their mean and the barriers by 5% of theirs. In narrower gaps those were 1.3%, 7% and 27%, the last mostly in a few cases. Cross-sections typically moved under twofold, but at worst by over 10⁵ (in Ge). By the later, fuller set of those repeats, about one in nine distances between the minima, and one in seven Huang–Rhys factors, moved by 10% or more. Searching 26 crossings in all coordinates changed their barriers by about 20% of their mean, and lowered 5 by over 0.1 eV. In a small cell, VASP's HSE06 repeated 172 sums of the two relaxation energies to 0.3% of their mean in the wider gaps, and to 0.5% in the narrower. In one more it ended in another electronic state, and was 55% higher. A barrier that rests on an extended curve is rough. Searching 61 defects again, with three times the random moves, found a lower state at 7 of their 183 stable charges (4%).", "definitions": "Q is the mass-weighted distance along the straight line from the higher charge's minimum (x = 0) to the lower's (x = 1). A charge's relaxation energy is its energy at the other's structure above its own minimum. Its phonon energy is from the cell's curvature along Q about that minimum, and its Huang–Rhys factor counts the phonons in its relaxation. A barrier on the curves is the least classical energy at which the two states meet, with the carrier at its band's edge. Tunnelling or a crossing off the line can make a real activation energy far lower, and a repulsive centre's field adds to it. Marcus's is (released − λ)²/4λ, for the mean relaxation energy λ, where the two are within twofold. A capture is inverted if it releases more than the final charge's relaxation energy. Light's energies are vertical ones, between the level and that band's edge. They're given where they lie in the gap and both charges keep the carrier on the defect, and don't show that it glows. A width is at half height, for a Gaussian. It takes one vibration along the line for all those in the cell, and so is narrower than they would give wherever soft and stiff ones both take part. A cross-section is for direct capture by many phonons alone, into one final structure, and is the coefficient over √(3kT/m), with the density-of-states mass. It leaves out capture through excited or hydrogen-like states, other vibrations, Auger capture and light, so a real one can be far larger. The carrier is taken to be in its band, though many oxides trap holes by themselves. A host's atom between the sites, with an empty site beside it, has sometimes just swung aside by about 1 Å, with its bonds whole. A small v is a vacancy.", "notes_with_values_in_HSE06_unless_they_name_another_method": ["Some of these results are doubtful; see the notes after them."], "band_gap_eV": {"HSE06": 5.77, "DD-r²SCAN": 6.95, "HISS": 6.62, "r²SCAN": 4.99}, "level_above_valence_band_eV": {"HSE06": 3.84, "DD-r²SCAN": 4.39, "HISS": 4.47, "r²SCAN": 3.12}, "distance_between_the_minima_u½Å": {"HSE06": 1.95, "DD-r²SCAN": 1.95, "HISS": 1.95, "r²SCAN": 1.93}, "longest_move_of_an_atom_Å": {"HSE06": 1.41, "DD-r²SCAN": 1.42, "HISS": 1.43, "r²SCAN": 1.38}, "part_of_each_relaxation_energy_from_ions_beyond_the_cell_eV": 0.21, "states": [{"charge": 2, "net_spin_μB": 0, "structure_in_HSE06": "One H lies between the sites, with 1 N at 1.10 Å. One H lies between the sites, with 1 N at 1.03 Å. Those two atoms are 2.94 Å apart.", "relaxation_energy_eV": {"HSE06": 4.3, "DD-r²SCAN": 4.55, "HISS": 4.79, "r²SCAN": 3.98}, "phonon_energy_meV": {"HSE06": 136, "DD-r²SCAN": 140, "HISS": 142, "r²SCAN": 134}, "Huang_Rhys_factor": {"HSE06": 32.0, "DD-r²SCAN": 33.0, "HISS": 34.0, "r²SCAN": 30.0}}, {"charge": 1, "net_spin_μB": 1, "structure_in_HSE06": "One H lies between the sites, with 1 N at 1.07 Å. One H lies between the sites, with 3 Si at 1.93 to 2.28 Å and 6 N at 1.98 to 2.31 Å. Those two atoms are 3.01 Å apart.", "relaxation_is_a_rough_one_from_an_extended_curve_in": "HSE06, DD-r²SCAN, HISS and r²SCAN", "relaxation_energy_eV": {"HSE06": 2.13, "DD-r²SCAN": 2.05, "HISS": 2.4, "r²SCAN": 2.15}, "phonon_energy_meV": {"HSE06": 79, "DD-r²SCAN": 80, "HISS": 82, "r²SCAN": 76}, "Huang_Rhys_factor": {"HSE06": 26.0, "DD-r²SCAN": 25.0, "HISS": 28.0, "r²SCAN": 27.0}}], "electron_capture": {"reaction": "H_i–H_i(+2) + e⁻ → H_i–H_i(+1)", "centre": "attractive", "energy_released_eV": {"HSE06": 1.93, "DD-r²SCAN": 2.56, "HISS": 2.15, "r²SCAN": 1.87}, "barrier_rests_on_an_extended_curve_in": "HSE06, DD-r²SCAN, HISS and r²SCAN", "barrier_on_the_curves_eV": {"HSE06": 0.01, "DD-r²SCAN": "0.0 to 0.1, by where the extension begins", "HISS": 0.01, "r²SCAN": 0.02}, "Marcus's_barrier_eV": {"HISS": 0.14, "r²SCAN": 0.12}, "doubts_on_the_cross_section": "An attractive centre often captures much faster through its hydrogen-like states.", "direct_multiphonon_cross_section_at_300_K_cm²": {"HSE06": 6.3e-15, "HISS": 5.5e-15, "r²SCAN": 5.2e-15}, "its_range_among_the_hybrids_in_decades": 0.1, "in_HSE06": {"coupling_eV_per_u½Å": 0.0073, "coupling_taken_at": "H_i–H_i(+1)", "Sommerfeld_factor_at_300_K": 29.0, "coefficient_at_300_K_cm³_per_s": 8.7e-08, "cross_section_cm²": {"150 K": 1.3e-14, "450 K": 4.1e-15}, "its_activation_energy_near_300_K_eV": -0.03}}, "hole_capture": {"reaction": "H_i–H_i(+1) + h⁺ → H_i–H_i(+2)", "centre": "repulsive", "energy_released_eV": {"HSE06": 3.84, "DD-r²SCAN": 4.39, "HISS": 4.47, "r²SCAN": 3.12}, "barrier_on_the_curves_eV": {"HSE06": 0.07, "DD-r²SCAN": 0.01, "HISS": 0.04}, "Marcus's_barrier_eV": {"HISS": 0.05, "r²SCAN": 0.0}, "doubts_on_the_cross_section": "In HSE06 and HISS the curves cross close to the minimum at which the coupling was taken, where a coupling that is linear in the move vanishes, so the cross-section may be off tenfold or more, mostly by being too small.", "direct_multiphonon_cross_section_at_300_K_cm²": {"HSE06": 2.7e-20, "HISS": 2.7e-20, "r²SCAN": 3.3e-21}, "its_range_among_the_hybrids_in_decades": 0.0, "in_HSE06": {"coupling_eV_per_u½Å": 0.067, "coupling_taken_at": "H_i–H_i(+1)", "Sommerfeld_factor_at_300_K": 0.00019, "coefficient_at_300_K_cm³_per_s": 3.1e-13, "cross_section_cm²": {"150 K": 1.7e-21, "450 K": 1e-19}, "its_activation_energy_near_300_K_eV": 0.09}}, "agreement_between_methods": {"the_level_lies": {"in the gap's upper half": "HSE06, DD-r²SCAN, HISS and r²SCAN"}, "the_lower_barrier_on_the_curves_is": {"the electron's": "HSE06 and r²SCAN", "neither, within 0.05 eV or both too high": "HISS"}, "the_electron's_capture_is": {"not inverted": "HSE06, HISS and r²SCAN", "inverted": "DD-r²SCAN"}, "the_hole's_capture_is": {"not inverted": "HSE06, DD-r²SCAN, HISS and r²SCAN"}, "range_of_λ_among_the_hybrids_as_percent_of_its_mean": 11}, "atoms_in_HSE06": {"orbital_that_takes_the_carrier": "By Löwdin's projections at x = 0.5 and one k-point, which can make like atoms differ, it has 37% on H2 (mostly s), 22% on N1 (mostly p) and 6% on Si4 (mostly p), and 2% on the half of the atoms that is furthest from the defect.", "bonds_and_near_distances_that_change_most_Å_from_+2_to_+1": ["N1–H2 1.026 → 2.013", "Si2–N1 1.849 → 1.737", "Si3–N1 1.849 → 1.740", "Si1–N1 1.849 → 1.751", "Si1–N8 1.698 → 1.740", "Si4–N5 1.708 → 1.744"], "columns": "atom | place at x = 0, in Å from the defect's middle | move to x = 1, in Å | moments at x = 0 and 1, in μB | Bader charges likewise", "nearest_atoms": ["H1 | 0.00 0.00 1.47 | -0.01 0.02 0.02 | 0.00 0.00 | 0.48 0.47", "H2 | 0.00 0.00 -1.47 | 0.92 -1.03 0.29 | 0.00 0.32 | 0.40 -0.11", "N1 | 0.00 0.00 -2.50 | 0.00 0.01 -0.13 | 0.00 0.09 | -2.04 -2.35", "N2 | 0.00 0.00 0.38 | 0.00 0.03 0.04 | 0.00 0.04 | -2.16 -2.14", "N3 | 0.00 0.00 3.06 | 0.00 0.00 0.04 | 0.00 0.00 | -2.33 -2.35", "Si1 | -0.21 -1.83 -2.67 | 0.01 0.10 0.04 | 0.00 0.06 | 3.18 3.18", "Si2 | -1.48 1.09 -2.67 | 0.08 -0.05 0.01 | 0.00 0.01 | 3.18 3.19", "Si3 | 1.69 0.73 -2.67 | -0.09 -0.03 0.00 | 0.00 0.02 | 3.18 3.19", "Si4 | -0.21 -1.84 0.26 | 0.02 0.04 -0.06 | 0.00 0.08 | 3.18 3.16", "Si5 | -1.49 1.10 0.26 | 0.02 0.00 -0.01 | 0.00 0.00 | 3.18 3.18", "Si6 | 1.70 0.74 0.26 | -0.02 0.01 -0.01 | 0.00 0.02 | 3.18 3.18", "N4 | 2.43 0.23 -1.20 | 0.00 0.02 0.00 | 0.00 0.07 | -2.39 -2.35", "N5 | -1.02 -2.23 1.72 | 0.01 0.02 -0.02 | 0.00 0.00 | -2.38 -2.38", "N6 | 1.39 -2.44 -2.65 | -0.01 -0.04 -0.01 | 0.00 0.06 | -2.39 -2.37", "N7 | 1.39 -2.44 0.25 | -0.01 -0.06 0.02 | 0.00 0.08 | -2.39 -2.37", "N8 | -1.03 -2.21 -4.11 | 0.01 0.01 0.01 | 0.00 0.00 | -2.39 -2.39"]}, "curves_in_HSE06": {"columns": "x | Q in u½Å | the cell's energy in eV above its own minimum, of H_i–H_i(+2) | of H_i–H_i(+1). Brackets mark a point that the curve leaves out, as one charge's electrons are changing their state there or before it, and a dash one that wasn't obtained.", "points": ["-0.63 | -1.23 | 2.676 | –", "-0.48 | -0.94 | 1.478 | –", "-0.28 | -0.55 | 0.534 | –", "-0.12 | -0.23 | 0.113 | (1.541)", "0.00 | 0.00 | 0.000 | (1.425)", "0.10 | 0.19 | 0.097 | (1.361)", "0.20 | 0.39 | 0.398 | 1.269", "0.30 | 0.58 | 0.877 | 1.097", "0.40 | 0.78 | 1.476 | 0.859", "0.50 | 0.97 | 2.116 | 0.608", "0.60 | 1.17 | 2.726 | 0.387", "0.70 | 1.36 | 3.246 | 0.215", "0.80 | 1.56 | 3.645 | 0.096", "0.90 | 1.75 | 3.919 | 0.025", "1.00 | 1.95 | 4.090 | 0.000", "1.21 | 2.36 | 4.267 | 0.143", "1.42 | 2.77 | 4.503 | 0.664", "1.58 | 3.08 | (5.051) | 1.454", "1.74 | 3.38 | (6.274) | 2.752"]}, "host_crystal": {"primitive_cell_Å": ["0.0000 0.0000 -2.9061", "3.8027 -6.5865 0.0000", "-7.6055 0.0000 0.0000"], "supercell_matrix": [[0, 2, 1], [0, 1, -1], [-4, -1, 0]], "nearest_image_Å": 13.2, "means_over_directions_in_r²SCAN": {"optical_permittivity": 4.02, "static_permittivity": 7.75, "mean_longitudinal_optical_phonon_meV": 130}, "masses_of_one_band_and_valley_in_HSE06": {"electron": {"density_of_states": 0.71, "harmonic_mean": 0.47}, "hole": {"density_of_states": 1.0, "harmonic_mean": 0.96}}}, "notes_on_the_results": {"notes_with_values_in_HSE06_unless_they_name_another_method": ["H_i–H_i(+1) is never the lowest charge (a negative U), by at least 2.44 eV: +2 and 0 are equal at 1.40 eV from the valence band's edge.", "In the search for starts this pair at +2 and +1 lay above its separated parts at every Fermi level, so there it isn't bound, and would last only while they can't move.", "When the lowest H_i–H_i(+1) was given a hole, it relaxed to a state 0.30 eV above the lowest H_i–H_i(+2).", "In HSE06, DD-r²SCAN, HISS and r²SCAN an atom moves by over 0.6 Å, so one straight vibration describes the change only roughly.", "In DD-r²SCAN the carrier moves to other atoms on the way to the conduction band, and the curves follow it. Its first orbital might give a lower barrier."]}, "run_times": ["HSE06 relaxation and search for lower electronic states in our DFT code, 4 runs (170 atoms): 17 to 40 s each on one H100.", "HSE06 in our DFT code: both charges' relaxations, the points of both curves, and the searches for lower electronic states (170 atoms): 151 s on one H100.", "HSE06 relaxation of the perfect supercell, and band edges in the primitive cell, in our DFT code (168 atoms): 27 s on one H200.", "HSE06 electron–phonon couplings with the band edges in our DFT code (170 atoms): 105 s on one H100.", "DD-r²SCAN in our DFT code: both charges' relaxations, the points of both curves, and the searches for lower electronic states (170 atoms): 203 s on one H100.", "DD-r²SCAN relaxation of the perfect supercell, and band edges in the primitive cell, in our DFT code (168 atoms): 17 s on one H200.", "HISS in our DFT code: both charges' relaxations, the points of both curves, and the searches for lower electronic states (170 atoms): 202 s on one H100.", "HISS relaxation of the perfect supercell, and band edges in the primitive cell, in our DFT code (168 atoms): 37 s on one H200.", "r²SCAN in our DFT code: both charges' relaxations, the points of both curves, and the searches for lower electronic states (170 atoms): 711 s on 32 vCPUs (AMD EPYC 9755).", "r²SCAN relaxation of the perfect supercell, and band edges in the primitive cell, in our DFT code (168 atoms): 12 s on 32 vCPUs (AMD EPYC)."]}